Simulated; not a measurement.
{"formula": "HfTe3O8", "space_group": "Ia-3", "property": "orbital make-up of the electronic states", "method": {"name": "r²SCAN, with Löwdin's projections of the states", "program": "our DFT code", "known_error": "In our tests on 61 crystals, our DFT code and VASP agreed within 0.05 eV on a centre and 1 point on a share nine times in ten, but another choice of orbitals often changes a share by 10 to 60% of itself, and typically moves a centre by 0.1 eV, or by 0.3 for an early metal's d and 0.7 for a metal's p."}, "notes": ["Our DFT code projects the states on free atoms' orbitals, made orthogonal by Löwdin's method, and our own script averages over energy, so counts and shares are approximate.", "A shell's centre is the mean energy of the middle 80% of its filled states, over all its element's atoms, and its marks are the means around their 10% and 90% points. Its count includes its share of the bonds, so a formally empty shell has one too.", "What a shell has below the lowest energy that is counted, as in the 2s bands of N, O and F, is left out, so its count can be short.", "Energies are from the valence-band top, and states are counted down to −12 eV, or −17 for Te 5s. A shell may have gaps between its marks, so its centre is a mean and needn't be a level. Weight in a distant band can pull a mark far out, and the centre too.", "The shares of the highest filled and the lowest empty state are means over any states that are degenerate with them. Those within 0.3 eV can differ, since a flatter band nearby can outweigh that state.", "The rest of the states lies in shells that aren't named, such as most elements' outer s, or in no orbital, as between the atoms. Most metals' empty p shells aren't projected on, so their neighbours' counts and shares take in part of that weight.", "These states are calculated without spin–orbit coupling, which would split Hf 5d and Te 5p.", "The remaining notes are on the crystal's structure and ground state.", "The gap in r²SCAN is typically 20 to 30% too narrow, by our tests.", "With spin–orbit coupling a gap in r²SCAN is usually too narrow, so it needn't be nearer the real one than the gap without."], "caution": "The crystal's structure or ground state is in some doubt; see the notes after the results.", "values": {"filled_shells": {"Hf 5d": {"electrons_per_atom": 1.7, "centre_eV": -3.38, "lower_mark_eV": -6.2, "upper_mark_eV": -1.2}, "Te 5s": {"electrons_per_atom": 1.4, "centre_eV": -7.77, "lower_mark_eV": -10.1, "upper_mark_eV": -0.5}, "Te 5p": {"electrons_per_atom": 1.9, "centre_eV": -3.9, "lower_mark_eV": -5.8, "upper_mark_eV": -0.8}, "O 2p": {"electrons_per_atom": 5.0, "centre_eV": -2.32, "lower_mark_eV": -5.7, "upper_mark_eV": -0.5}}, "shares_within_0.3_eV_of_the_valence_band_top_percent": {"O 2p": 73, "Te 5p": 12, "Te 5s": 11, "Hf 5d": 1, "the rest": 2}, "shares_within_0.3_eV_of_the_conduction_band_bottom_percent": {"Te 5p": 59, "O 2p": 14, "Hf 5d": 10, "Te 5s": 1, "the rest": 17}, "shares_of_the_highest_filled_state_percent": {"O 2p": 68, "Te 5s": 16, "Te 5p": 13, "the rest": 3}, "shares_of_the_lowest_empty_state_percent": {"Te 5p": 60, "Hf 5d": 13, "O 2p": 9, "the rest": 18}}, "structure": {"cell": {"a": 11.356}, "sites": [["Hf", "8a", 0, 0, 0], ["Te", "24d", 0.203, 0, 0.25], ["O", "16c", 0.1671, 0.1671, 0.1671], ["O", "48e", 0.0635, 0.139, 0.5989]], "relaxed_in": "r²SCAN", "starting_structure": "a measured one from the Crystallography Open Database"}, "ground_state": {"method": "r²SCAN", "program": "our DFT code", "energy_above_hull_meV_per_atom": 0, "magnetic_order": "none"}, "notes_on_the_results": {"notes": ["The remaining notes are on the crystal's structure and ground state.", "The ground state's band edges weren't searched for again with spin–orbit coupling, so its gap with that may be too wide."]}, "run_times": {"this_property": ["Our DFT code, r²SCAN single point with density of states (48 atoms, 3×3×3 k-mesh, 7×7×7 k-mesh for the density of states): 61 s on 16 vCPUs (AMD EPYC)."]}}